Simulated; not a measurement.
{"material": "amorphous Ta₀.₉Al₀.₁O₂.₄ on Si", "family": "amorphous insulators on silicon, germanium and other cubic channels", "design": {"channel": "Si", "host": "Ta", "guest": "Al", "share": 0.1, "nitrogen": 0}, "what": "one periodic stack of amorphous Ta₀.₉Al₀.₁O₂.₄ and Si(001), with two interfaces", "formula": "Al3Ta29O93Si88", "method": "A stack is periodic, with two abrupt interfaces on Si(001), and has no native oxide, interlayer, hydrogen or fixed charge. The insulator has just enough extra anions to take the electrons of the faces' cut bonds. The insulator was melted and quenched between the faces by the learned potential PET-MAD, with every mass set to 25 u, under restraints that keep the channel whole, its back bonds free of anions, the anions apart and the film unpolarised. Then r²SCAN relaxed it for up to about eight steps at one k-point, with the channel's inner planes held, and lined up the two sides by the potentials at their atoms. The insulator's edges are medians over 6 cells of the glass alone, which PET-MAD quenched and r²SCAN relaxed. They are from PBE0 with 1/ε∞ of exact exchange, in one snapshot of PET-MAD's zero-point and 300 K vibrations. The channel's edges are HSE06's at r²SCAN's lattice, with the valence edge raised as spin–orbit coupling raises r²SCAN's. The code is our DFT code, but for the channel's lattice and spin–orbit shift and the glass's ε∞, which are VASP's.", "check_against_measurements": {"summary": "This method failed its check, against internal photoemission from one group on 12 channels and photoemission from seven groups on silicon. Between channels, a change in the insulator's conduction edge over the channel's valence edge was 0.68 eV off (root mean square), where 0.5 was allowed and predicting no change gives 0.70. A change of insulator was 0.69 eV off for electrons, against 0.64, and 0.87 for holes, against 0.92. Without silica, both were about twice as far off as predicting no change. Against internal photoemission, the conduction edges of insulators other than silica lay 0.5 eV too low on silicon, on average, and 0.5 eV too high on germanium. Barriers for holes were 0.7 eV too high on average, and Al₂O₃'s and HfO₂'s on silicon 0.9 to 2.3 eV too high. Nine of the alloy channels weren't compared, SiGe among them. The channel's gap, which the barrier for electrons subtracts, is unchecked, as are the density, the permittivity and the bonds.", "properties": {}}, "caveats": ["The potential feels no long-range field, and it sets where the ions near the interface end up, and so the interface's dipole. Melting eight pairs again in r²SCAN moved their mean barriers by up to 0.7 eV, and the standard errors leave that out.", "A stack has a gap if r²SCAN gives it over 0.3 eV at its one k-point. The others are averaged in, and the mean is unsound if they are the majority.", "By our own rule, a cell is partly crystallised if its cations' strongest Bragg peak is over half a perfect crystal's. Glassy ones have 0.15 to 0.4 of it, and some lie between.", "The hybrid's gaps of these glasses can miss those of real films by about 2 eV either way. Silica's is 9.9 eV against a measured 8.9 (Afanas'ev and Stesmans, 2000)."], "against_photoemission": "This very pair wasn't compared. In the check's Ta₂O₅ on Si, the barrier for holes is 0.53 eV above one group's measured value. This design may miss by another amount.", "this_stack": {"electron_barrier_ev": 0.491, "hole_barrier_ev": 4.141, "r2scan_gap_at_one_k_point_ev": 0.741}, "mean_of_all_stacks": {"electron_barrier_ev": 0.734, "hole_barrier_ev": 3.897, "percent_with_a_gap": 90.0}, "partly_crystallised": false, "strongest_bragg_peak_of_the_cations": 0.189, "mean_atom_of_the_channel_faces": {"bonds_to_insulator_anions": 2.062, "bonds_to_insulator_cations": 0.0, "bonds_along_the_face": 0.0, "share_with_under_four_bonds": 0.0}, "largest_force_left_ev_angstrom": 0.056, "quench_ps": 13.8, "structure_from_learned_potential": {"lattice_angstrom": [[10.88, 0.0, 0.0], [0.0, 10.88, 0.0], [0.0, 0.0, 31.184]], "sites_fractional": [["Si", 0.9743, 0.9898, 0.433], ["Si", 0.2723, 0.2656, 0.4325], ["Si", 0.006, 0.5176, 0.433], ["Si", 0.2157, 0.7194, 0.4336], ["Si", 0.5242, 0.0157, 0.4373], ["Si", 0.7279, 0.2263, 0.4297], ["Si", 0.4636, 0.4874, 0.4361], ["Si", 0.7642, 0.7854, 0.4392], ["Si", 0.1201, 0.372, 0.3926], ["Si", 0.3776, 0.1194, 0.3929], ["Si", 0.1211, 0.8772, 0.394], ["Si", 0.3653, 0.6252, 0.3901], ["Si", 0.6212, 0.3845, 0.3952], ["Si", 0.8702, 0.1229, 0.3872], ["Si", 0.6218, 0.8744, 0.392], ["Si", 0.8651, 0.6329, 0.3946], ["Si", 0.9995, 0.2498, 0.3479], ["Si", 0.2498, 0.9977, 0.3499], ["Si", 0.9973, 0.7507, 0.3497], ["Si", 0.2446, 0.4956, 0.3477], ["Si", 0.5011, 0.2511, 0.3499], ["Si", 0.7451, 0.9956, 0.3467], ["Si", 0.4977, 0.7487, 0.3492], ["Si", 0.7479, 0.5029, 0.3503], ["Si", 0.125, 0.125, 0.3053], ["Si", 0.375, 0.375, 0.3053], ["Si", 0.125, 0.625, 0.3053], ["Si", 0.375, 0.875, 0.3053], ["Si", 0.625, 0.125, 0.3053], ["Si", 0.875, 0.375, 0.3053], ["Si", 0.625, 0.625, 0.3053], ["Si", 0.875, 0.875, 0.3053], ["Si", 0.0, 0.0, 0.2617], ["Si", 0.25, 0.25, 0.2617], ["Si", 0.0, 0.5, 0.2617], ["Si", 0.25, 0.75, 0.2617], ["Si", 0.5, 0.0, 0.2617], ["Si", 0.75, 0.25, 0.2617], ["Si", 0.5, 0.5, 0.2617], ["Si", 0.75, 0.75, 0.2617], ["Si", 0.125, 0.375, 0.2181], ["Si", 0.375, 0.125, 0.2181], ["Si", 0.125, 0.875, 0.2181], ["Si", 0.375, 0.625, 0.2181], ["Si", 0.625, 0.375, 0.2181], ["Si", 0.875, 0.125, 0.2181], ["Si", 0.625, 0.875, 0.2181], ["Si", 0.875, 0.625, 0.2181], ["Si", 0.0, 0.25, 0.1744], ["Si", 0.25, 0.0, 0.1744], ["Si", 0.0, 0.75, 0.1744], ["Si", 0.25, 0.5, 0.1744], ["Si", 0.5, 0.25, 0.1744], ["Si", 0.75, 0.0, 0.1744], ["Si", 0.5, 0.75, 0.1744], ["Si", 0.75, 0.5, 0.1744], ["Si", 0.125, 0.125, 0.1308], ["Si", 0.375, 0.375, 0.1308], ["Si", 0.125, 0.625, 0.1308], ["Si", 0.375, 0.875, 0.1308], ["Si", 0.625, 0.125, 0.1308], ["Si", 0.875, 0.375, 0.1308], ["Si", 0.625, 0.625, 0.1308], ["Si", 0.875, 0.875, 0.1308], ["Si", 0.9987, 0.9979, 0.0833], ["Si", 0.2419, 0.2539, 0.0862], ["Si", 0.0082, 0.4951, 0.087], ["Si", 0.2456, 0.7473, 0.083], ["Si", 0.4953, 0.003, 0.0894], ["Si", 0.7491, 0.2522, 0.0893], ["Si", 0.4982, 0.5067, 0.0861], ["Si", 0.7494, 0.7514, 0.0854], ["Si", 0.1367, 0.3867, 0.0389], ["Si", 0.362, 0.1171, 0.0459], ["Si", 0.115, 0.8644, 0.0356], ["Si", 0.3767, 0.625, 0.0371], ["Si", 0.6289, 0.3792, 0.0464], ["Si", 0.8689, 0.1351, 0.0432], ["Si", 0.6247, 0.8928, 0.0448], ["Si", 0.8797, 0.6165, 0.0452], ["Si", 0.9829, 0.2763, 0.0016], ["Si", 0.2677, 0.974, 0.996], ["Si", 0.9719, 0.7371, 0.9916], ["Si", 0.3394, 0.4738, 0.9789], ["Si", 0.496, 0.2473, 0.0107], ["Si", 0.7061, 0.0561, 0.9998], ["Si", 0.49, 0.7868, 0.9994], ["Si", 0.7775, 0.4751, 0.001], ["O", 0.8188, 0.7398, 0.8971], ["O", 0.4797, 0.6403, 0.7676], ["O", 0.8289, 0.0362, 0.7289], ["O", 0.5926, 0.0962, 0.7055], ["O", 0.0639, 0.9877, 0.6305], ["Ta", 0.8754, 0.3489, 0.5161], ["O", 0.6575, 0.8548, 0.7316], ["O", 0.6887, 0.3672, 0.9132], ["O", 0.5367, 0.8702, 0.6565], ["O", 0.6489, 0.515, 0.8064], ["Ta", 0.2314, 0.9882, 0.7349], ["Ta", 0.8682, 0.6706, 0.6966], ["O", 0.3474, 0.5773, 0.8586], ["O", 0.6737, 0.012, 0.7982], ["Ta", 0.587, 0.5105, 0.9199], ["O", 0.1739, 0.9138, 0.7888], ["O", 0.4736, 0.7712, 0.5398], ["Al", 0.0744, 0.847, 0.6555], ["Ta", 0.3417, 0.9463, 0.8235], ["O", 0.7556, 0.0767, 0.6384], ["O", 0.7883, 0.2579, 0.4762], ["O", 0.4646, 0.8167, 0.8282], ["O", 0.3441, 0.5751, 0.6889], ["O", 0.7489, 0.1484, 0.8791], ["O", 0.4908, 0.399, 0.753], ["O", 0.0329, 0.2898, 0.523], ["O", 0.715, 0.5507, 0.9611], ["Ta", 0.6308, 0.3551, 0.7861], ["O", 0.9558, 0.5232, 0.6941], ["O", 0.9326, 0.4679, 0.4748], ["O", 0.3552, 0.9884, 0.6854], ["O", 0.6185, 0.5339, 0.6105], ["O", 0.4316, 0.6765, 0.6222], ["O", 0.8838, 0.4365, 0.6167], ["O", 0.5204, 0.9578, 0.486], ["Ta", 0.5981, 0.7035, 0.629], ["O", 0.3707, 0.3741, 0.4443], ["O", 0.596, 0.1554, 0.9865], ["O", 0.9879, 0.2396, 0.8855], ["O", 0.4668, 0.3933, 0.893], ["O", 0.157, 0.471, 0.6416], ["O", 0.237, 0.6145, 0.7781], ["Ta", 0.2206, 0.2564, 0.7768], ["O", 0.0176, 0.6647, 0.9489], ["O", 0.1517, 0.0815, 0.5505], ["Ta", 0.3011, 0.3973, 0.8817], ["Ta", 0.269, 0.5999, 0.6312], ["O", 0.7667, 0.4564, 0.5449], ["O", 0.134, 0.4874, 0.853], ["O", 0.0729, 0.2566, 0.6184], ["O", 0.6532, 0.9226, 0.8829], ["O", 0.2174, 0.0293, 0.9506], ["Ta", 0.5784, 0.6836, 0.8182], ["O", 0.7054, 0.6606, 0.6767], ["O", 0.8904, 0.7715, 0.7433], ["O", 0.9541, 0.5402, 0.7852], ["O", 0.0625, 0.2919, 0.7961], ["Ta", 0.7685, 0.1779, 0.695], ["O", 0.253, 0.3825, 0.7377], ["O", 0.2502, 0.47, 0.9366], ["O", 0.3019, 0.9059, 0.5964], ["O", 0.9315, 0.934, 0.8109], ["Ta", 0.6209, 0.8807, 0.5297], ["O", 0.726, 0.2854, 0.7415], ["O", 0.5989, 0.2609, 0.5796], ["O", 0.1614, 0.1418, 0.7269], ["Ta", 0.37, 0.6547, 0.5216], ["O", 0.4438, 0.0491, 0.8568], ["Al", 0.9453, 0.6415, 0.8992], ["Ta", 0.7084, 0.3905, 0.6004], ["O", 0.7154, 0.7703, 0.8048], ["O", 0.0427, 0.7184, 0.8579], ["O", 0.3788, 0.8782, 0.9829], ["O", 0.876, 0.8825, 0.4461], ["O", 0.5806, 0.2347, 0.8233], ["O", 0.1693, 0.7297, 0.6346], ["O", 0.0183, 0.0624, 0.4741], ["Ta", 0.9797, 0.4294, 0.824], ["O", 0.4012, 0.9194, 0.7597], ["O", 0.5945, 0.6296, 0.8777], ["O", 0.0057, 0.9766, 0.897], ["O", 0.8764, 0.3713, 0.9803], ["O", 0.243, 0.8143, 0.8542], ["O", 0.4603, 0.5498, 0.9577], ["Ta", 0.5256, 0.9452, 0.7147], ["O", 0.2843, 0.5788, 0.5669], ["O", 0.9344, 0.766, 0.655], ["O", 0.3259, 0.1435, 0.6202], ["O", 0.114, 0.6154, 0.447], ["Ta", 0.7276, 0.8413, 0.9327], ["O", 0.2781, 0.7435, 0.4817], ["Ta", 0.2096, 0.6436, 0.8361], ["O", 0.8166, 0.3369, 0.8256], ["Ta", 0.703, 0.1176, 0.5839], ["O", 0.8248, 0.2348, 0.5674], ["O", 0.9059, 0.4887, 0.8805], ["O", 0.7064, 0.3053, 0.6539], ["Ta", 0.3649, 0.5248, 0.745], ["O", 0.6994, 0.7809, 0.4876], ["O", 0.4032, 0.3345, 0.982], ["Ta", 0.8001, 0.9075, 0.7705], ["Ta", 0.1154, 0.124, 0.9129], ["O", 0.7429, 0.0034, 0.5381], ["O", 0.3118, 0.105, 0.7859], ["O", 0.849, 0.8144, 0.978], ["Ta", 0.0671, 0.9027, 0.848], ["O", 0.4646, 0.5552, 0.4847], ["O", 0.1901, 0.0347, 0.8571], ["O", 0.9261, 0.2576, 0.6869], ["O", 0.0421, 0.1935, 0.9634], ["Al", 0.1081, 0.1584, 0.5046], ["Ta", 0.4131, 0.9904, 0.6231], ["Ta", 0.8255, 0.3002, 0.8853], ["O", 0.2354, 0.2438, 0.8986], ["Ta", 0.0004, 0.3862, 0.6544], ["O", 0.3057, 0.3393, 0.8214], ["Ta", 0.6182, 0.065, 0.8508], ["Ta", 0.1563, 0.1127, 0.6072], ["O", 0.1313, 0.8798, 0.7057], ["O", 0.2346, 0.2017, 0.4762], ["O", 0.5831, 0.772, 0.9569], ["O", 0.5452, 0.0082, 0.5802], ["O", 0.6215, 0.1282, 0.4415], ["O", 0.7467, 0.0085, 0.9527], ["O", 0.6691, 0.7836, 0.5831]]}, "structure_after_r2scan": {"lattice_angstrom": [[10.88, 0.0, 0.0], [0.0, 10.88, 0.0], [0.0, 0.0, 31.184]], "sites_fractional": [["Si", 0.976, 0.9903, 0.4344], ["Si", 0.2756, 0.2674, 0.4333], ["Si", 0.0126, 0.5211, 0.4332], ["Si", 0.2204, 0.7208, 0.4343], ["Si", 0.5311, 0.0183, 0.4374], ["Si", 0.7293, 0.2281, 0.4306], ["Si", 0.4667, 0.4858, 0.4355], ["Si", 0.7712, 0.7845, 0.4375], ["Si", 0.1227, 0.3722, 0.3936], ["Si", 0.3802, 0.1205, 0.394], ["Si", 0.1243, 0.8796, 0.3953], ["Si", 0.3682, 0.6257, 0.3906], ["Si", 0.6237, 0.3843, 0.3952], ["Si", 0.8719, 0.1239, 0.3887], ["Si", 0.6259, 0.8758, 0.3923], ["Si", 0.8696, 0.6315, 0.3942], ["Si", 0.0003, 0.2507, 0.3483], ["Si", 0.2517, 0.9993, 0.3501], ["Si", 0.0003, 0.7527, 0.3498], ["Si", 0.2455, 0.4963, 0.348], ["Si", 0.5022, 0.2509, 0.3499], ["Si", 0.7479, 0.9982, 0.3468], ["Si", 0.4995, 0.7501, 0.3492], ["Si", 0.7496, 0.5032, 0.3499], ["Si", 0.125, 0.125, 0.3053], ["Si", 0.375, 0.375, 0.3053], ["Si", 0.125, 0.625, 0.3053], ["Si", 0.375, 0.875, 0.3053], ["Si", 0.625, 0.125, 0.3053], ["Si", 0.875, 0.375, 0.3053], ["Si", 0.625, 0.625, 0.3053], ["Si", 0.875, 0.875, 0.3053], ["Si", 0.0, 0.0, 0.2617], ["Si", 0.25, 0.25, 0.2617], ["Si", 0.0, 0.5, 0.2617], ["Si", 0.25, 0.75, 0.2617], ["Si", 0.5, 0.0, 0.2617], ["Si", 0.75, 0.25, 0.2617], ["Si", 0.5, 0.5, 0.2617], ["Si", 0.75, 0.75, 0.2617], ["Si", 0.125, 0.375, 0.2181], ["Si", 0.375, 0.125, 0.2181], ["Si", 0.125, 0.875, 0.2181], ["Si", 0.375, 0.625, 0.2181], ["Si", 0.625, 0.375, 0.2181], ["Si", 0.875, 0.125, 0.2181], ["Si", 0.625, 0.875, 0.2181], ["Si", 0.875, 0.625, 0.2181], ["Si", 0.0, 0.25, 0.1744], ["Si", 0.25, 0.0, 0.1744], ["Si", 0.0, 0.75, 0.1744], ["Si", 0.25, 0.5, 0.1744], ["Si", 0.5, 0.25, 0.1744], ["Si", 0.75, 0.0, 0.1744], ["Si", 0.5, 0.75, 0.1744], ["Si", 0.75, 0.5, 0.1744], ["Si", 0.125, 0.125, 0.1308], ["Si", 0.375, 0.375, 0.1308], ["Si", 0.125, 0.625, 0.1308], ["Si", 0.375, 0.875, 0.1308], ["Si", 0.625, 0.125, 0.1308], ["Si", 0.875, 0.375, 0.1308], ["Si", 0.625, 0.625, 0.1308], ["Si", 0.875, 0.875, 0.1308], ["Si", 0.0006, 0.9969, 0.0842], ["Si", 0.2435, 0.2523, 0.0865], ["Si", 0.0136, 0.4902, 0.0876], ["Si", 0.2488, 0.7459, 0.0838], ["Si", 0.499, 0.9993, 0.0902], ["Si", 0.7513, 0.2507, 0.0898], ["Si", 0.5014, 0.505, 0.0866], ["Si", 0.7531, 0.7482, 0.0863], ["Si", 0.1452, 0.3876, 0.0374], ["Si", 0.3673, 0.1158, 0.048], ["Si", 0.1203, 0.8658, 0.0369], ["Si", 0.3839, 0.6269, 0.0384], ["Si", 0.6332, 0.3786, 0.0466], ["Si", 0.8731, 0.1338, 0.0441], ["Si", 0.6314, 0.8904, 0.0462], ["Si", 0.8859, 0.613, 0.047], ["Si", 0.9893, 0.2733, 0.0038], ["Si", 0.2772, 0.9736, 0.9993], ["Si", 0.9812, 0.7348, 0.9954], ["Si", 0.3425, 0.4711, 0.9846], ["Si", 0.5008, 0.2438, 0.0127], ["Si", 0.7109, 0.0537, 0.0027], ["Si", 0.4973, 0.7862, 0.0016], ["Si", 0.7863, 0.472, 0.0026], ["O", 0.834, 0.7426, 0.9005], ["O", 0.5033, 0.6403, 0.7706], ["O", 0.8513, 0.035, 0.7304], ["O", 0.6158, 0.1008, 0.709], ["O", 0.0803, 0.9856, 0.6316], ["Ta", 0.8842, 0.3556, 0.5156], ["O", 0.6754, 0.8593, 0.7357], ["O", 0.7007, 0.3791, 0.914], ["O", 0.5581, 0.8741, 0.6579], ["O", 0.6715, 0.5176, 0.8106], ["Ta", 0.2523, 0.9926, 0.736], ["Ta", 0.8923, 0.6664, 0.6977], ["O", 0.362, 0.583, 0.8623], ["O", 0.708, 0.0175, 0.8031], ["Ta", 0.5958, 0.5191, 0.9234], ["O", 0.1949, 0.9215, 0.79], ["O", 0.484, 0.7705, 0.5409], ["Al", 0.0988, 0.8457, 0.6565], ["Ta", 0.3653, 0.9513, 0.8248], ["O", 0.7698, 0.0809, 0.64], ["O", 0.7921, 0.2673, 0.4767], ["O", 0.4878, 0.8225, 0.829], ["O", 0.3742, 0.5711, 0.6893], ["O", 0.7655, 0.1576, 0.8856], ["O", 0.5191, 0.4009, 0.7559], ["O", 0.0371, 0.2895, 0.5249], ["O", 0.7271, 0.5547, 0.9638], ["Ta", 0.6579, 0.3568, 0.79], ["O", 0.9745, 0.5146, 0.6955], ["O", 0.9415, 0.4764, 0.4768], ["O", 0.3784, 0.997, 0.6867], ["O", 0.6431, 0.5319, 0.6155], ["O", 0.4546, 0.6803, 0.6234], ["O", 0.9094, 0.423, 0.6174], ["O", 0.5294, 0.9547, 0.4863], ["Ta", 0.621, 0.704, 0.6299], ["O", 0.3722, 0.376, 0.4475], ["O", 0.6004, 0.151, 0.9883], ["O", 0.0056, 0.2464, 0.8888], ["O", 0.4791, 0.3988, 0.8965], ["O", 0.1803, 0.4705, 0.6439], ["O", 0.2627, 0.6091, 0.7793], ["Ta", 0.2441, 0.2603, 0.7794], ["O", 0.0302, 0.6663, 0.9522], ["O", 0.1625, 0.0831, 0.5503], ["Ta", 0.3137, 0.4006, 0.8858], ["Ta", 0.2935, 0.5971, 0.6317], ["O", 0.779, 0.4561, 0.5488], ["O", 0.1525, 0.4881, 0.856], ["O", 0.1057, 0.2477, 0.6227], ["O", 0.6707, 0.9258, 0.886], ["O", 0.2297, 0.0317, 0.9535], ["Ta", 0.6013, 0.6871, 0.8208], ["O", 0.7286, 0.6694, 0.6785], ["O", 0.9089, 0.7687, 0.7444], ["O", 0.9813, 0.5453, 0.7892], ["O", 0.085, 0.2945, 0.7991], ["Ta", 0.7916, 0.1811, 0.698], ["O", 0.2807, 0.3818, 0.739], ["O", 0.2629, 0.4748, 0.939], ["O", 0.3038, 0.9226, 0.6006], ["O", 0.9563, 0.934, 0.8115], ["Ta", 0.6327, 0.8751, 0.5276], ["O", 0.7561, 0.284, 0.7462], ["O", 0.6134, 0.2558, 0.5885], ["O", 0.1814, 0.1452, 0.7296], ["Ta", 0.3823, 0.6542, 0.5205], ["O", 0.4671, 0.0519, 0.8584], ["Al", 0.9624, 0.6471, 0.9019], ["Ta", 0.728, 0.3851, 0.6039], ["O", 0.7402, 0.773, 0.8083], ["O", 0.0645, 0.722, 0.8616], ["O", 0.3866, 0.8778, 0.9849], ["O", 0.8795, 0.8821, 0.4488], ["O", 0.6026, 0.24, 0.8268], ["O", 0.1989, 0.7294, 0.6378], ["O", 0.0175, 0.0622, 0.4764], ["Ta", 0.9992, 0.4296, 0.8268], ["O", 0.4211, 0.9235, 0.7604], ["O", 0.6033, 0.6394, 0.8804], ["O", 0.0253, 0.9796, 0.8976], ["O", 0.8829, 0.3671, 0.9797], ["O", 0.2642, 0.8155, 0.8533], ["O", 0.4733, 0.5405, 0.9635], ["Ta", 0.5473, 0.9493, 0.7156], ["O", 0.3048, 0.5793, 0.5682], ["O", 0.9629, 0.7595, 0.6564], ["O", 0.3526, 0.1482, 0.6206], ["O", 0.1183, 0.6186, 0.449], ["Ta", 0.7383, 0.838, 0.937], ["O", 0.2844, 0.7437, 0.483], ["Ta", 0.2277, 0.6436, 0.8367], ["O", 0.8359, 0.3403, 0.83], ["Ta", 0.7186, 0.1121, 0.5848], ["O", 0.8334, 0.2331, 0.5683], ["O", 0.9272, 0.493, 0.8835], ["O", 0.7311, 0.3133, 0.6601], ["Ta", 0.3921, 0.5236, 0.7458], ["O", 0.7065, 0.7716, 0.4867], ["O", 0.4028, 0.3295, 0.9856], ["Ta", 0.8232, 0.908, 0.7723], ["Ta", 0.1302, 0.1257, 0.9158], ["O", 0.7542, 0.9958, 0.5385], ["O", 0.3366, 0.1099, 0.7876], ["O", 0.8556, 0.8103, 0.9823], ["Ta", 0.0908, 0.9047, 0.8491], ["O", 0.4778, 0.5548, 0.4845], ["O", 0.2137, 0.0354, 0.8597], ["O", 0.9513, 0.2523, 0.6892], ["O", 0.0504, 0.1882, 0.9658], ["Al", 0.1107, 0.1588, 0.5049], ["Ta", 0.4316, 0.9949, 0.6242], ["Ta", 0.8431, 0.3104, 0.891], ["O", 0.252, 0.2456, 0.9021], ["Ta", 0.0265, 0.3791, 0.6556], ["O", 0.3242, 0.3439, 0.8241], ["Ta", 0.6433, 0.0682, 0.8548], ["Ta", 0.1822, 0.1015, 0.6068], ["O", 0.1558, 0.8817, 0.7066], ["O", 0.2368, 0.2028, 0.4768], ["O", 0.5892, 0.7663, 0.9585], ["O", 0.5584, 0.0065, 0.5808], ["O", 0.6247, 0.1321, 0.4467], ["O", 0.7568, 0.005, 0.9559], ["O", 0.6861, 0.7807, 0.5829]]}, "definitions": "The barrier for holes is the channel's valence edge less the insulator's, and that for electrons is the insulator's conduction edge less the channel's. By our own rule, the glass's valence edge passes over one filled level for every 20 anions, which in oxides usually puts it 0.2 to 0.7 eV under the highest, and with nitrogen can put it further. Its conduction edge passes over up to as many empty levels that are spread over fewer than ten atoms.", "run_times": ["r²SCAN and HSE06 on the channel's crystal in our DFT code (8 atoms): 26 s on 16 vCPUs (Intel Xeon).", "melt, quench and vibrations of the glass with PET-MAD, 6 runs (102 atoms): 797 to 1,451 s each on 4 vCPUs (AMD EPYC, Intel Xeon).", "r²SCAN relaxation of the glass in our DFT code, 6 runs (102 atoms): 92 to 294 s each on 16 vCPUs (AMD EPYC).", "levels of the glass in our DFT code, once with HSE06 and twice with dielectric-dependent PBE0, 6 runs (102 atoms): 207 to 438 s each on 16 vCPUs (AMD EPYC, Intel Xeon).", "melt and quench of the insulator on the channel with PET-MAD, 10 runs (213 atoms): 457 to 1,401 s each on 16 vCPUs (AMD EPYC, Intel Xeon).", "r²SCAN relaxation of the stack in our DFT code, 10 runs (213 atoms): 95 to 152 s each on 16 vCPUs (AMD EPYC, Intel Xeon)."]}